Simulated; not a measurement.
{"formula": "NaTlSn2F6", "space_group": "R3", "property": "band gap", "method": {"name": "HSE06, without phonons or spin–orbit coupling, but for the values that name the coupling", "program": "dft", "known_error": "In our tests on ten halides of Tl or Pb, HSE06 without spin–orbit coupling missed the measured gap by 0.3 eV on average, either way."}, "notes": ["HSE06's band edges were sought on its k-mesh, at points where the ground state's bands lie at or near their edges, and where its own levels pointed to a narrower gap. So a place that symmetry doesn't fix is usually taken from those bands, and is only rough.", "The change that spin–orbit coupling makes to the gap is from HSE06 made self-consistent with it.", "In our tests on five halides of Tl or Pb, HSE06's gap with the coupling was 0.4 to 1.0 eV narrower than the measured one.", "Coordinates of k are in the reciprocal axes of the conventional cell."], "values": {"band_gap_eV": 4.12, "gap_type": "indirect", "valence_top_at": "Γ", "conduction_bottom_at": "near k = (0.28, 0.41, 0.51)", "least_direct_gap_eV": 4.56, "least_direct_gap_at": "near k = (0.24, 0.38, 0.8)", "band_gap_with_spin_orbit_eV": 3.92, "least_direct_gap_with_spin_orbit_eV": 4.34}, "structure": {"cell": {"a": 6.191, "c": 17.25}, "sites": [["Na", "3a", 0, 0, 0], ["Tl", "3a", 0, 0, 0.4191], ["Sn", "3a", 0, 0, 0.2031], ["Sn", "3a", 0, 0, 0.6544], ["F", "9b", 0.0401, 0.4578, 0.3953], ["F", "9b", 0.1295, 0.7511, 0.9453]], "relaxed_in": "r²SCAN+rVV10", "starting_structure": "a calculated one from the Alexandria database"}, "ground_state": {"method": "r²SCAN+rVV10", "program": "dft", "energy_above_hull_meV_per_atom": 48, "band_gap_eV": 3.45, "band_gap_with_spin_orbit_eV": 3.25, "magnetic_order": "none"}, "run_times": {"this_property": ["HSE06 single point with band energies, 2 runs (10 atoms): 22 s (3×3×3 k-mesh, bands at 4 k-points) and 31 s (25 k-points, bands at 3 k-points) on 16 vCPUs (Intel Xeon).", "HSE06+SOC single point with band energies (10 atoms, 25 k-points, bands at 3 k-points): 3.5 min on 16 vCPUs (Intel Xeon).", "Together these used 71 vCPU-minutes."]}}